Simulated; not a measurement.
{"formula": "C7H8MnO7", "space_group": "P3_221", "property": "effective masses", "method": {"name": "r²SCAN+rVV10 without spin–orbit coupling or phonons, as the bare bands' conductivity masses, averaged over each edge's carriers at 300 K", "program": "The DFT code and BoltzTraP2 26.3.1"}, "notes": ["A carrier's mass is the harmonic mean over directions.", "The distance to the next band is the least at one k-point, among the states within 0.1 eV of the edge.", "The moments are held in their order, which a real crystal may have lost at 300 K. Another order, even of nearly the same energy, can halve or double a heavy mass.", "Values are capped at 50 mₑ. A heavier mass is only rough, and the interpolation's noise can make it far too light.", "The remaining notes are on the crystal's structure and ground state.", "Without a U, the gap in r²SCAN+rVV10 of a compound with moments on an open d shell can be several times too narrow.", "r²SCAN+rVV10 can choose the wrong magnetic order, or give one to a crystal that really has none."], "caution": "Some of these results are doubtful; see the notes after them.", "values": {"electron_mass_mₑ": 32, "electron_masses_by_direction_mₑ": {"in the ab plane": 24, "along c": "over 50"}, "electron_density_of_states_mass_mₑ": 17, "effective_density_of_conduction_states_at_300_K_per_cm3": 1.7e+21, "distance_to_the_next_conduction_band_of_its_spin_eV": 0.0, "hole_mass_mₑ": 15, "hole_masses_by_direction_mₑ": {"in the ab plane": 14, "along c": 20}, "hole_density_of_states_mass_mₑ": 9.6, "effective_density_of_valence_states_at_300_K_per_cm3": 7.5e+20, "distance_to_the_next_valence_band_of_its_spin_eV": 0.0}, "structure": {"cell": {"a": 9.017, "c": 10.733}, "sites": [["Mn", "3a", 0.0305, 0, "2/3"], ["H", "6c", 0.0734, 0.4736, 0.6394], ["H", "6c", 0.128, 0.7492, 0.5506], ["H", "6c", 0.1835, 0.7967, 0.3609], ["H", "6c", 0.3024, 0.736, 0.4178], ["C", "3b", 0.2587, 0, "1/6"], ["C", "3b", 0.4221, 0, "1/6"], ["C", "3b", 0.7297, 0, "1/6"], ["C", "6c", 0.0411, 0.5185, 0.7233], ["C", "6c", 0.0448, 0.6741, 0.725], ["O", "3b", 0.8765, 0, "1/6"], ["O", "6c", 0.0551, 0.2196, 0.9295], ["O", "6c", 0.088, 0.7837, 0.6274], ["O", "6c", 0.1869, 0.7158, 0.421]], "relaxed_in": "r²SCAN+rVV10", "starting_structure": "a measured one from the Crystallography Open Database"}, "ground_state": {"method": "r²SCAN+rVV10", "program": "dft", "energy_above_hull_meV_per_atom": 163, "magnetic_order": "antiferromagnetic"}, "notes_on_the_results": {"notes": ["Electrons: 23.6 mₑ in the ab plane and 100 along c, with a harmonic mean of 31.8. Their density-of-states mass, with all bands and valleys, is 16.6 mₑ. At the edge's own wavevector, the next band of its spin lies 0.01 eV higher. Among the states within 0.1 eV of the edge, that vertical distance falls to zero.", "The magnetic cell is twice as large as the crystal's primitive cell. That folds the bands, so the next band can be the same one, brought from another wavevector."], "on_the_method": {"known_error": "We have no test on magnets or on bands as narrow as its electrons' and holes', whose masses depend strongly on the functional, and whose real carriers often hop as small polarons."}}, "run_times": {"this_property": ["r²SCAN+rVV10 single point with band energies, 6 runs (138 atoms, 32 k-points, spin-polarised): from 1.7 min (bands at 10 k-points) to 18 min (bands at 160 k-points) on 16 vCPUs (AMD EPYC), summing to 66 min.", "BoltzTraP2, band interpolation and Boltzmann transport (138 atoms, 24 bands, 49 irreducible k-points): 2 s on 4 vCPUs (AMD EPYC).", "Together these used 18 vCPU-hours."]}}